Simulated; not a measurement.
{"formula": "Pt6AgSb", "space_group": "Fm-3m", "property": "Bader charges", "method": {"name": "r²SCAN, with Bader's analysis of the density", "program": "our DFT code", "known_error": "In our tests on over 100 crystals, our DFT code's and VASP's mean charges of an element differed by 0.01 e in the median, and by about 0.3 e at most, in perchlorates, where our DFT code's match a calculation with all the electrons."}, "notes": ["A Bader charge is not an oxidation state: in a salt it's usually smaller, and in an alloy it also counts how the atoms share the space.", "Our own script averages the atoms' charges, and gives any maximum of the density on a bond between two like atoms of a non-metal or metalloid to those atoms.", "Electrons between the atoms, as in an electride, count as an atom's unless the density has a maximum there.", "The values leave out spin–orbit coupling."], "structure": {"cell": {"a": 8.011}, "sites": [["Pt", "24d", 0, 0.25, 0.25], ["Ag", "4a", 0, 0, 0], ["Sb", "4b", 0.5, 0.5, 0.5]], "relaxed_in": "r²SCAN", "starting_structure": "a calculated one, made by putting other elements into a structure from the Materials Project or the Crystallography Open Database and relaxing it with the learned potential PET-OMat"}, "values": {"mean_charges_e": {"Pt": -0.25, "Ag": 0.33, "Sb": 1.14}, "mean_basin_volumes_Å3": {"Pt": 16.7, "Ag": 13.6, "Sb": 14.5}}, "ground_state": {"method": "r²SCAN", "program": "our DFT code", "energy_above_hull_meV_per_atom": 32, "magnetic_order": "none"}, "run_times": {"this_property": ["Our DFT code, r²SCAN single point with Bader charges (8 atoms, 9×9×9 k-mesh): 13 s on 4 vCPUs (AMD EPYC)."]}}